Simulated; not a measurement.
{"formula": "Ni4InSn6", "space_group": "I-42m", "property": "relaxed structure and formation energy", "method": {"name": "r²SCAN", "program": "dft", "known_error": "On alloys and other crystals with few anions or none in our tests, it missed measured formation enthalpies by 0.05 eV per atom and volumes by 1.5% on average. Its competing phases and elements may have used any of our builds. Put on one zero, their energies agreed within 0.13 meV per atom in nine of ten, but about one magnetic run in fifty ended in another state."}, "notes": ["A learned potential took the relaxation's first steps, and DFT finished it. No distortion of lower symmetry was looked for, except any that an order of spins or orbitals brings, so the crystal may be unstable against one.", "The values with spin–orbit coupling rest on a further run, with no atom moved. All the others leave it out.", "The hull is built from a list of measured and predicted phases of these elements, in the same method. Most of those were relaxed by a learned potential and then loosely by DFT, which in a few left the potential's cell as it was.", "In our tests the cohesive energies of 22 transition metals missed by 0.4 eV per atom on average, and a compound carries its elements' errors in proportion.", "The states at the Fermi level are averaged over about 0.1 eV.", "A label such as Sn1 counts that element's sites, in the structure's order.", "Our list of phases has no other structure of this formula, so none was compared.", "r²SCAN puts grey tin, the reference for Sn, about 0.1 eV per atom too far below white tin, the metal (against the real difference in Mehl et al., arXiv:2010.07168). So a metal's formation energy can be about 0.1 eV too high for each Sn atom, as our fit to measured intermetallics also finds, with a wide scatter. That changes its energy above the hull only where elemental Sn is a competing phase."], "values": {"formation_energy_eV_per_atom": -0.033, "energy_above_hull_meV_per_atom": 135, "cohesive_energy_eV_per_atom": 3.72, "band_gap_eV": 0.0, "states_at_fermi_level_per_eV_per_atom": 0.53, "unenhanced_sommerfeld_coefficient_mJ_per_K2_per_mol_of_atoms": 1.25, "density_g_per_cm3": 8.22, "volume_Å3_per_atom": 19.51, "magnetic_order": "none", "formation_energy_with_spin_orbit_eV_per_atom": -0.03, "band_gap_with_spin_orbit_eV": 0.0, "states_at_fermi_level_with_spin_orbit_per_eV_per_atom": 0.53, "dimensions_of_bonding": 3, "is_polar": false, "nearest_neighbours_Å": {"Ni–Sn": 2.52, "In–Sn": 3.11}, "neighbours": {"Ni": "6 Sn at 2.52 to 2.69 Å, 2 Ni at 2.71 Å and 1 In at 3.21 Å", "In": "8 Sn (4 at 3.11 and 4 at 3.38 Å) and 4 Ni at 3.21 Å", "Sn1": "4 Ni at 2.60 Å, 4 Sn at 3.23 Å and 2 In at 3.38 Å", "Sn2": "4 Ni (1 at 2.52, 2 at 2.65 and 1 at 2.69 Å), 1 In at 3.11 Å and 3 Sn (1 at 3.17 and 2 at 3.23 Å)"}, "lowest_mixture_of_other_formulas": [{"formula": "NiSn", "space_group": "P6_3/mmc", "share_of_atoms": 0.545, "formation_energy_eV_per_atom": -0.21}, {"formula": "NiInSn", "space_group": "F-43m", "share_of_atoms": 0.273, "formation_energy_eV_per_atom": -0.198, "structure_is_from": "OQMD"}, {"formula": "Sn", "share_of_atoms": 0.182}], "energy_above_that_mixture_meV_per_atom": 135}, "structure": {"cell": {"a": 6.769, "c": 9.365}, "sites": [["Ni", "8i", 0.1728, 0.1728, 0.4268], ["In", "2a", 0, 0, 0], ["Sn", "4c", 0, 0.5, 0], ["Sn", "8i", 0.1657, 0.1657, 0.7143]], "relaxed_in": "r²SCAN", "before_relaxation": {"source": "a calculated one from the Alexandria database", "space_group": "I-42m", "cell": {"a": 6.817, "c": 9.55}, "sites": [["Ni", "8i", 0.1651, 0.1651, 0.4256], ["In", "2a", 0, 0, 0], ["Sn", "4c", 0, 0.5, 0], ["Sn", "8i", 0.1718, 0.1718, 0.7158]]}}, "notes_on_the_results": {"notes": ["The formation energy is relative to ferromagnetic fcc Ni, tetragonal In and grey Sn.", "No lower state came from starting with parallel or opposed spins."]}, "run_times": {"relaxation_and_ground_state": ["The learned potential PET-OMat, first guess at the structure, which DFT may not use (11 atoms): 9 s on 4 vCPUs (AMD EPYC).", "r²SCAN single point, 7 runs (11 atoms): from 15 s (144 k-points, light settings) to 39 s (432 k-points) on 4 vCPUs (Intel Xeon), summing to 3.1 min.", "r²SCAN single point, 4 runs (spin-polarised, light settings): from 9 s to 25 s (both of those: 22 atoms, 72 k-points) on 16 vCPUs, summing to 58 s.", "r²SCAN relaxation, 2 runs (11 atoms, 5 steps): 10 s (192 k-points) and 12 s (432 k-points) on 16 vCPUs.", "r²SCAN single point with band energies (11 atoms, 192 k-points, bands at 106 k-points): 10 s on 16 vCPUs (AMD EPYC).", "r²SCAN single point with density of states (11 atoms, 5×5×5 k-mesh, 10×10×10 k-mesh for the density of states): 13 s on 16 vCPUs (Intel Xeon).", "r²SCAN+SOC single point with density of states (11 atoms, 5×5×5 k-mesh, 10×10×10 k-mesh for the density of states): 22 s on 16 vCPUs (AMD EPYC).", "Together these used 46 vCPU-minutes."]}}